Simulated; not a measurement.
{"formula": "YZrCo2Zn", "space_group": "Imm2", "property": "magnetic moments under pressure", "method": {"name": "r²SCAN, from cells of slightly less and more volume with the shape and atoms relaxed, at 0 K", "program": "dft", "known_error": "In our tests of r²SCAN on three strongly magnetic metals, the net moment's fall with pressure was within 12% of the measured one in two of them, but three times too small in YFe₂, and in 29 crystals whose d ln m/d ln V was 1 or more, another meta-GGA found no magnetic order in half, and typically differed by a factor of two in the rest."}, "notes": ["The remaining notes are on the crystal's structure and ground state.", "r²SCAN puts the magnetic metals Cr, Fe and Co too low in energy beside many of their compounds, so one that has been made can seem unstable, most of all where that element is among its competing phases.", "r²SCAN can give a metal moments that are too large, or that the real one lacks, and can choose the wrong order."], "values": {"log_moment_slope_with_log_volume": 2.85, "hydrostatic_bulk_modulus_GPa": 110}, "structure": {"cell": {"a": 4.163, "b": 5.281, "c": 7.737}, "sites": [["Y", "2a", 0, 0, 0], ["Zr", "2a", 0, 0, 0.4212], ["Co", "4d", 0, 0.2867, 0.7086], ["Zn", "2b", 0, 0.5, 0.2041]], "relaxed_in": "r²SCAN", "starting_structure": "a calculated one from the Open Quantum Materials Database"}, "ground_state": {"method": "r²SCAN", "program": "dft", "energy_above_hull_meV_per_atom": 115, "magnetic_order": "antiferromagnetic"}, "notes_on_the_results": {"notes": ["With 2% less and more volume (steps of 0.02 in ln V), and the shape and atoms relaxed, in the same magnetic order, the pressure changes by +2.31 and −2.10 GPa, which is a bulk modulus of 110 GPa. Each 1% of volume changes a by 0.28%, b by 0.37% and c by 0.35%.", "The integral of the spin density's size, which is 0.56 μB per atom, changes by −5.56% when squeezed and by +5.84% when stretched, so d ln m/d ln V is 2.85."]}, "run_times": {"this_property": ["r²SCAN relaxation in a fixed cell, 6 runs (10 atoms, 504 k-points, spin-polarised): from 22 s (2 steps) to 45 s (3 steps) on 16 vCPUs, summing to 3.7 min."]}}